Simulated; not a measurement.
{"formula": "Ga2SbP", "space_group": "I-42d", "property": "point defect", "of": {"defect": "Si on Ga's site"}, "method": {"name": "HSE06 supercell at one k-point, with the atoms held where r²SCAN left them after a search in PBEsol, and corrected for its size", "program": "VASP 6.6.1, with our DFT code for the band gap and the permittivities, and pydefect 0.10.1 for the correction"}, "notes": ["Only the nearest neighbours are listed, so longer bonds may be left out.", "A shallow level's depth isn't the hybrid's own, since the model takes its mass and permittivity from the study in r²SCAN.", "The remaining notes are on the crystal's structure and ground state.", "The gap in r²SCAN is typically 20 to 30% too narrow, by our tests.", "With spin–orbit coupling a gap in r²SCAN is usually too narrow, so it needn't be nearer the real one than the gap without."], "values": {"host_band_gap_eV": 1.6, "stable_charges": [1, 0], "transition_levels": [{"charges": "+1/0", "above_valence_band_eV": 1.58, "below_conduction_band_eV": 0.01, "kind": "shallow donor"}]}, "structure": {"cell": {"a": 5.795, "c": 11.494}, "sites": [["Ga", "8d", 0.2872, 0.25, 0.125], ["Sb", "4a", 0, 0, 0], ["P", "4b", 0, 0, 0.5]], "relaxed_in": "r²SCAN", "starting_structure": "a calculated one from the Alexandria database"}, "ground_state": {"method": "r²SCAN", "program": "our DFT code", "energy_above_hull_meV_per_atom": 37, "magnetic_order": "none"}, "notes_on_the_results": {"notes": ["Charges from +1 to −3 were calculated, in a supercell of 48 atoms whose images lie 10.8 Å apart. There, at one mean-value k-point, away from Γ, VASP relaxed 20 defect structures with PBEsol, and then, with r²SCAN, the best at each charge that the defect held. A relaxation stops, often at its first step in the second functional, once it is predicted to gain under 4 meV more in the first or 8 meV in the second, and that gain is counted. One that runs out of steps may have up to 50 meV left. The size correction (after Kumagai and Oba) uses a static permittivity of 14.0.", "VASP then ran HSE06 on three of the defect's structures and on the perfect cell, with the atoms held. Those are the states that were stable in r²SCAN or might become so, and the hybrid hasn't tested any other charge. The valence-band top is the perfect cell's highest level, moved by r²SCAN's step from its k-point to the true top, and the gap of 1.6 eV is HSE06's by our DFT code. These values leave out spin–orbit coupling, which narrows the ground state's gap by 0.10 eV.", "As the Fermi level rises through the gap, the defect's charge goes from +1 to 0. (+1/0) is shallow: no deeper state of its electron was found, and a hydrogen-like model with a calculated band mass of 0.21 free-electron masses binds it by roughly 0.014 eV. No negative state was found to be stable in the gap (though the crossing (+1/−1) lies only 0.02 eV inside the conduction band).", "Counting from the valence-band top, the study from r²SCAN's energies, in the same gap, has (+1/−1) at 1.51 eV.", "At a charge of +1, it has 2 P at 2.30 Å and 2 Sb at 2.60 Å, where Ga had 2 P at 2.38 Å and 2 Sb at 2.63 Å."], "on_the_method": {"known_error": "Twenty donors' levels were 0.13 eV from measured ones on average, but the eight deeper than 0.1 eV were 0.3 off and the worst 1.2."}}, "run_times": {"this_property": ["Our DFT code, r²SCAN single point (8 atoms, 75 k-points): 10 s on 4 vCPUs (Intel Xeon Platinum 8259CL).", "Our DFT code, HSE06 single point with band energies (8 atoms, 75 k-points, bands at 3 k-points): 62 s on 16 vCPUs (Intel Xeon).", "Our DFT code, r²SCAN single point with band energies (8 atoms, 5×5×5 k-mesh, bands at 4 k-points): 13 s on 4 vCPUs (Intel Xeon Platinum 8259CL).", "Our DFT code, r²SCAN DFPT Γ-point phonons, permittivity and Born charges with their ground state (8 atoms, 147 k-points, 9×9×9 k-mesh for the density and further k-points of its own for the field's response): 66 s on 16 vCPUs (AMD EPYC).", "pydefect, finite-size charge corrections, 23 runs: 2 to 3 s each on 4 vCPUs (Intel Xeon), summing to 50 s.", "Its runs, timed or not, include those on the perfect crystal, and the semilocal search for the defect's structures."]}}